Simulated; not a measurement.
{"formula": "Li4Zn2SnGe", "space_group": "P-4m2", "property": "relaxed structure and formation energy", "method": {"name": "r²SCAN", "program": "dft", "known_error": "On alloys and other crystals with few anions or none in our tests, it missed measured formation enthalpies by 0.05 eV per atom and volumes by 1.5% on average. Its competing phases and elements may have used any of our builds. Put on one zero, their energies agreed within 0.13 meV per atom in nine of ten, but about one magnetic run in fifty ended in another state."}, "notes": ["A learned potential took the relaxation's first steps, and DFT finished it. No distortion of lower symmetry was looked for, except any that an order of spins or orbitals brings, so the crystal may be unstable against one.", "The values with spin–orbit coupling rest on a further run, with no atom moved. All the others leave it out.", "The hull is built from a list of measured and predicted phases of these elements, in the same method. Most of those were relaxed by a learned potential and then loosely by DFT, which in a few left the potential's cell as it was.", "A label such as Li1 counts that element's sites, in the structure's order.", "The formation energy is relative to bcc Li, hcp Zn, grey Sn and diamond Ge.", "Our list of phases has no other structure of this formula, so none was compared.", "r²SCAN puts grey tin, the reference for Sn, about 0.1 eV per atom too far below white tin, the metal (against the real difference in Mehl et al., arXiv:2010.07168). So a metal's formation energy can be about 0.1 eV too high for each Sn atom, as our fit to measured intermetallics also finds, with a wide scatter. That changes its energy above the hull only where elemental Sn is a competing phase."], "caution": "Some of these results are doubtful; see the notes after them.", "values": {"formation_energy_eV_per_atom": -0.349, "energy_above_hull_meV_per_atom": 27, "cohesive_energy_eV_per_atom": 2.4, "band_gap_eV": 0.0, "states_at_fermi_level_per_eV_per_atom": 0.015, "unenhanced_sommerfeld_coefficient_mJ_per_K2_per_mol_of_atoms": 0.03, "density_g_per_cm3": 4.67, "volume_Å3_per_atom": 15.55, "magnetic_order": "none", "formation_energy_with_spin_orbit_eV_per_atom": -0.35, "band_gap_with_spin_orbit_eV": 0.0, "states_at_fermi_level_with_spin_orbit_per_eV_per_atom": 0.016, "dimensions_of_bonding": 3, "is_polar": false, "nearest_neighbours_Å": {"Li–Ge": 2.67, "Li–Li": 2.67, "Li–Zn": 2.68, "Zn–Sn": 2.77}, "neighbours": {"Li1": "4 Zn at 2.77 Å, 4 Li at 2.78 Å, 4 Sn at 3.14 Å and 2 Ge at 3.15 Å", "Li2": "4 Li at 2.67 Å, 4 Zn at 2.68 Å, 4 Ge at 3.14 Å and 2 Sn at 3.15 Å", "Li3": "4 Li (2 at 2.67 and 2 at 2.78 Å), 2 Ge at 2.67 Å, 2 Sn at 2.78 Å and 5 Zn (1 at 2.98 and 4 at 3.14 Å)", "Zn": "9 Li at 2.68 to 3.14 Å, 2 Ge at 2.68 Å and 2 Sn at 2.77 Å", "Sn": "4 Zn at 2.77 Å and 10 Li (4 at 2.78, 4 at 3.14 and 2 at 3.15 Å)", "Ge": "10 Li (4 at 2.67, 4 at 3.14 and 2 at 3.15 Å) and 4 Zn at 2.68 Å"}, "lowest_mixture_of_other_formulas": [{"formula": "Li2ZnGe", "space_group": "P-3m1", "share_of_atoms": 0.5, "formation_energy_eV_per_atom": -0.386, "structure_is_from": "the Materials Project"}, {"formula": "Li7Zn4Sn4", "space_group": "Amm2", "share_of_atoms": 0.312, "formation_energy_eV_per_atom": -0.359, "structure_is_from": "our own calculations"}, {"formula": "Li5Zn2Sn2", "space_group": "P-3m1", "share_of_atoms": 0.188, "formation_energy_eV_per_atom": -0.38, "structure_is_from": "our own calculations"}], "energy_above_that_mixture_meV_per_atom": 27}, "structure": {"cell": {"a": 4.441, "c": 6.307}, "sites": [["Li", "1a", 0, 0, 0], ["Li", "1c", 0.5, 0.5, 0.5], ["Li", "2g", 0, 0.5, 0.2661], ["Zn", "2g", 0, 0.5, 0.7386], ["Sn", "1b", 0.5, 0.5, 0], ["Ge", "1d", 0, 0, 0.5]], "relaxed_in": "r²SCAN", "before_relaxation": {"source": "a calculated one from the Open Quantum Materials Database", "space_group": "P-4m2", "cell": {"a": 4.467, "c": 6.321}, "sites": [["Li", "1a", 0, 0, 0], ["Li", "1c", 0.5, 0.5, 0.5], ["Li", "2g", 0, 0.5, 0.264], ["Zn", "2g", 0, 0.5, 0.7373], ["Sn", "1b", 0.5, 0.5, 0], ["Ge", "1d", 0, 0, 0.5]]}}, "notes_on_the_results": {"notes": ["The states at the Fermi level are averaged over about 0.1 eV. The mesh of k-points doesn't resolve so few, so they and the Sommerfeld coefficient are only rough.", "No moments survive from a start with parallel spins.", "It has no gap, as the valence and conduction bands overlap, by at least 0.09 eV.", "With spin–orbit coupling it has no gap, as the valence and conduction bands overlap by at least 0.19 eV. Without it there is none, as they overlap by at least 0.09 eV. The two overlaps come from different k-points, so a change in them needn't all be the coupling's.", "Its bands, in r²SCAN, touch or overlap only slightly, and that functional can close a real gap."]}, "run_times": {"relaxation_and_ground_state": ["The learned potential PET-MAD, first guess at the structure, which DFT may not use (8 atoms): 12 s on 4 vCPUs (AMD EPYC).", "r²SCAN single point, 4 runs (8 atoms): from 10 s (256 k-points, light settings) to 19 s (256 k-points, spin-polarised, light settings) on 4 vCPUs (Intel Xeon), summing to 62 s.", "r²SCAN relaxation (8 atoms, 294 k-points, 5 steps): 21 s on 4 vCPUs (Intel Xeon).", "r²SCAN single point with band energies, 2 runs (8 atoms, 392 k-points): 19 s (bands at 8 k-points) and 24 s (bands at 186 k-points) on 4 vCPUs (Intel Xeon).", "r²SCAN single point with band energies (8 atoms, 392 k-points, bands at 531 k-points): 11 s on 16 vCPUs (Intel Xeon).", "r²SCAN single point with density of states (8 atoms, 245 k-points, 1,960-point k-mesh for the density of states): 35 s on 4 vCPUs (Intel Xeon).", "r²SCAN+SOC single point with density of states (8 atoms, 245 k-points, 1,960-point k-mesh for the density of states): 2.6 min on 16 vCPUs (Intel Xeon).", "r²SCAN+SOC single point with band energies (8 atoms, 245 k-points, bands at 10 k-points): 6 s on 16 vCPUs (Intel Xeon).", "Together these used 57 vCPU-minutes."]}}